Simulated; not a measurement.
{"formula": "TlSbTe2", "space_group": "R-3m", "property": "band gap", "method": {"name": "HSE06, without phonons or spin–orbit coupling, but for the values that name the coupling", "program": "dft"}, "notes": ["The change that spin–orbit coupling makes to the gap is from HSE06 made self-consistent with it.", "In our tests on 16 gaps under 4 eV, HSE06 with the coupling was 0.2 eV narrower than measured on average, and it can be 1 eV narrower in an ionic crystal.", "The remaining notes are on the crystal's structure and ground state.", "The ground state's two gaps alone don't show whether spin–orbit coupling has inverted the bands."], "caution": "Some of these results are doubtful; see the notes after them.", "structure": {"cell": {"a": 4.438, "c": 23.419}, "sites": [["Tl", "3a", 0, 0, 0], ["Sb", "3b", 0, 0, 0.5], ["Te", "6c", 0, 0, 0.2402]], "relaxed_in": "r²SCAN+rVV10", "starting_structure": "a measured one from the Crystallography Open Database"}, "values": {"band_gap_eV": 0.32, "gap_type": "direct", "valence_top_at": "Γ", "conduction_bottom_at": "Γ", "least_direct_gap_eV": 0.32, "band_gap_with_spin_orbit_eV": 0.0}, "ground_state": {"method": "r²SCAN+rVV10", "program": "dft", "energy_above_hull_meV_per_atom": 0, "band_gap_eV": 0.2, "band_gap_with_spin_orbit_eV": 0.07, "magnetic_order": "none"}, "notes_on_the_results": {"notes": ["With the coupling, any gap is under 0.05 eV.", "The remaining notes are on the crystal's structure and ground state.", "Learned potentials relaxed some other structures of this formula and put them higher, and DFT didn't calculate them, so one may still be lower."], "on_the_method": {"known_error": "In our tests on 27 semiconductors to which it gave under 1 eV, HSE06 missed the measured gap by 0.2 eV on average."}}, "run_times": {"this_property": ["HSE06 single point with band energies, 3 runs (4 atoms, 108 k-points): from 10 s (bands at 2 k-points) to 32 s (bands at 3 k-points) on 16 vCPUs, summing to 52 s.", "HSE06+SOC single point (4 atoms, 108 k-points): 56 s on 16 vCPUs (AMD EPYC).", "Together these used 29 vCPU-minutes."]}}